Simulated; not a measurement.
{"formula": "TaFeIrPt", "space_group": "Pmmm", "property": "optical response and colour of a metal", "method": {"name": "r²SCAN", "program": "dft", "known_error": "In our tests on 21 metals, its reflectance near 633 nm missed the measured one by 4 percentage points in the median, but by 19 to 28 in copper, TiN and AuAl₂, and in an earlier test by 38 in VN."}, "notes": ["The spectrum is that of independent particles, without local fields or spin–orbit coupling. The free electrons' damping isn't calculated, but taken as 0.1 eV. The transitions between bands are smeared by 0.1 eV, and their lifetimes, which would smooth peaks and dips, are left out.", "A reflectance is a flat surface's at normal incidence, and the colour is that of its mirror reflection in daylight. They and ε are means over polarisations. The film is free-standing and has that mean ε, and the sunlight is AM1.5G. The sphere is far smaller than the wavelength, and a value for a range is a mean over photon energy.", "These are the figures of the magnetic order that is given, and can change much with that order. The plasma energy and colour can be far off if the moments are false.", "The lowest plasmon is taken as the first energy at which ε₁ rises through zero with an ε₂ under 2, or under 5 if that zero is sharp. The strongest peak of energy loss can lie far higher. Over 8 eV ε₁ often grazes zero, so the plasmon can be many eV wide, and another zero could have counted. Its energy hasn't been tested against measurement.", "The remaining notes are on the crystal's structure and ground state.", "r²SCAN puts the magnetic metals Cr, Fe and Co too low in energy beside many of their compounds, so one that has been made can seem unstable, most of all where that element is among its competing phases.", "r²SCAN can give a metal moments that are too large, or that the real one lacks, and can choose the wrong order."], "values": {"unscreened_plasma_energy_of_free_electrons_eV": 4.31, "least_unscreened_plasma_energy_over_polarisations_eV": 4.18, "polarisation_of_plasmon_and_onset": "none, as they are those of the mean ε", "lowest_plasmon_eV": 14.48, "interband_onset_eV": null, "reflectance_percent": {"450 nm": 63, "550 nm": 60, "633 nm": 58, "650 nm": 57}, "permittivity_at_633_nm": {"ε1": 21, "ε2": 34}, "interband_ε2": {"0.5 eV": 20, "0.75 eV": 20, "1 eV": 21, "1.25 eV": 21, "1.5 eV": 26, "2 eV": 34, "3 eV": 25, "5 eV": 10}, "colour_CIELAB": {"L*": 82, "a*": -1, "b*": -2, "C*": 3}, "sunlight_absorbed_by_an_opaque_piece_percent": 43, "daylight_through_a_10_nm_film_percent": 10, "width_of_hyperbolic_range_eV": 0.0, "absorption_of_a_small_sphere_in_water_um2_per_um3": {"400 to 700 nm": 7.2, "700 to 1350 nm": 2.9}, "mean_interband_ε2_from_800_to_2500_nm": 21}, "structure": {"cell": {"a": 3.847, "b": 3.838, "c": 3.945}, "sites": [["Ta", "1a", 0, 0, 0], ["Fe", "1d", 0.5, 0, 0.5], ["Ir", "1f", 0.5, 0.5, 0], ["Pt", "1g", 0, 0.5, 0.5]], "relaxed_in": "r²SCAN", "starting_structure": "a calculated one from the Alexandria database"}, "ground_state": {"method": "r²SCAN", "program": "dft", "energy_above_hull_meV_per_atom": 42, "magnetic_order": "ferromagnetic"}, "notes_on_the_results": {"notes": ["The free electrons' plasma energy is 4.31 eV (4.5 along a, 4.2 along b and 4.3 along c). The mean ε₁ first rises through zero at 0.70 eV, but with an ε₂ of 25 that is too damped to count as a plasmon. The lowest zero that is sharp, or has little loss, is the plasmon at 14.48 eV.", "Up to 8 eV, the mean ε₂ of the transitions between bands has a local peak of 40 at 2.4 eV. It is already over 1 at 0.3 eV, the lowest energy that is looked at, so no onset is given. A clear window, in which it stays under 1 just above the plasmon, is looked for only where the plasmon lies under 5 eV.", "At 633 nm, depending on the polarisation, it reflects 57% along a, 57% along b and 60% along c, a contrast of 3 points.", "The absorption of a small sphere of it in water has no strong, clear peak between 0.5 and 5 eV, but rises to 47 μm² per μm³ by 5 eV. The sphere's plasmon needs ε₁ near −3.5 and a small ε₂.", "From 3.30 eV to 3.83 eV, ε₁ is negative for one polarisation and positive for another, and that is the widest of several such stretches. But to count as hyperbolic it has to be larger in size than ε₂ in both, and no such range is 0.05 eV wide. Within that stretch it comes nearest at 3.64 eV, where ε is −6.1 + 24i along a, 1.0 + 20i along b and −0.30 + 23i along c."]}, "run_times": {"this_property": ["r²SCAN single point with independent-particle optics (4 atoms, 3,456 k-points, 74 bands, k·p interpolation between the k-points, spin-polarised): 75 s on 16 vCPUs (AMD EPYC)."]}}